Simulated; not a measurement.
{"material": "amorphous SiO₂/largely crystalline HfO₂ with an oxide layer of 50% Ba and 50% V", "family": "dipole layers between amorphous silica and largely crystalline hafnia", "design": {"dopant": "Ba", "codopant": "V", "share": 50}, "added_cations_1e14_per_cm2": {"Ba": 3.63, "V": 3.63}, "method": "Learned potentials made this structure. NEP89 quenched the two films, and PET-MAD relaxed them, and then, with every mass set to 25 u, melted the middle of the stack at 5000 K, held it at 3200 K for 4.5 ps, cooled it to 1400 K in 9 ps and then to 100 K, and relaxed it. r²SCAN at 500 eV (PAW, Γ point, dipole correction) then relaxed it for up to 12 steps, towards 0.12 eV/Å. Atoms tagged 0 stayed where the potentials put them, and those tagged 2 moved as one body. The undoped stacks' and crystalline oxides' values were calculated beforehand in the DFT code, with the same PAW files. A threshold shift is the vacuum step of a blank, which is the same stack with a layer of HfO₂, less this stack's.", "check_against_measurements": "This method missed its check: for six elements, differences between mean shifts were 0.32 V off, where 0.25 was allowed and predicting no change gives 0.44. That supports a large change's direction, and not its size. The other quantities are unchecked. No measured shift was compared for Ba. No measured shift was compared for V.", "limits": "There is no silicon channel, gate metal or fixed charge, and the layer was put at the interface by hand. The potentials have no explicit long-range electrostatics. PET-MAD's energies favour large dipoles more than r²SCAN's do, so it probably exaggerates differences between layers. The slab's free faces can set its gap. The melt's height is fixed by an assumed volume for each oxide, which the added thickness mostly repeats.", "note": "This is one small glass. Its step scatters from glass to glass by 0.6 to 1.2 V, depending on the layer, so only the mean of many is a prediction. A state's shares are as the DFT code divides it among the atoms, and another division would give other shares.", "zero_of_the_shifts": "The blank only adds HfO₂ to HfO₂, which should shift nothing, yet its vacuum step lies 0.26 ± 0.05 V from that of the stack with no layer, for an unknown cause. So the zero of these shifts is unsure by about that much, and those from the blank were mostly more negative than the measured ones.", "threshold_shift_of_all_cells_V": {"mean": -0.621, "standard_error": 0.083, "cells": 127, "mean_from_the_stack_with_no_layer": -0.362}, "r2SCAN": {"vacuum_step_hafnia_less_silica_eV": -1.517, "slab_gap_eV": 1.724, "highest_filled_state_shares": {"O": 0.95, "Si": 0.04, "Hf": 0.0, "Ba": 0.01, "V": 0.0}, "lowest_empty_state_shares": {"O": 0.25, "Si": 0.0, "Hf": 0.03, "Ba": 0.0, "V": 0.71}, "threshold_shift_V": 0.102, "largest_force_left_eV_per_angstrom": 0.101, "dopants": {"Ba": {"effective_coordination_number": 5.82, "oxygen_bond_angstrom": 2.747, "share_of_its_oxygens_on_Si": 0.55, "share_of_its_oxygens_on_Hf": 0.35}, "V": {"effective_coordination_number": 4.11, "oxygen_bond_angstrom": 1.748, "share_of_its_oxygens_on_Si": 0.11, "share_of_its_oxygens_on_Hf": 0.72}}, "Si_O_Si_bridges": 44, "oxygens_on_one_Si": 8, "O_O_bonds": 0}, "structure_from_the_learned_potentials": {"cell_angstrom": [10.5, 10.5, 30.0], "elements": "O O O O O Si Si O Si Si Si O Si Si O O O Si O Si Si O O Si Si Si O O O O O Si O O O O O O O O Si O O O Si O O O O O O O O Si O O O Si Si O Si Si Si O Si O Si O O O O O Hf O O O Hf O Hf O O O O O O O Hf O O O Hf Hf O O O O Hf O O O O O O Hf Hf O Hf O Hf O O Hf O O Hf Hf O O Hf O Hf O Hf O Hf O Hf O O Hf O Hf O O Hf O O O O O O O Hf Hf Ba O O O O V V Ba V Ba O O O O O O Ba O O O V O", "tags": "1010110000001111001011010011000100110011101000010101110010110100101101102112222212121122122122212121111111122221112221122112111222121212212112111111111111111111111111", "positions_angstrom": [[9.332, 7.475, 10.336], [6.463, 9.793, 5.41], [4.701, 7.091, 14.393], [7.145, 3.904, 5.791], [6.489, 2.107, 10.927], [9.245, 0.841, 9.102], [5.062, 9.721, 6.248], [4.737, 3.018, 6.334], [2.286, 0.317, 6.328], [1.471, 7.931, 7.597], [6.609, 5.971, 8.683], [3.157, 4.156, 8.064], [3.81, 4.81, 11.465], [8.566, 6.138, 10.839], [1.136, 8.188, 9.192], [4.496, 6.161, 11.972], [5.326, 6.929, 8.309], [5.747, 4.28, 6.526], [8.584, 4.646, 14.916], [3.699, 2.698, 7.524], [0.025, 8.604, 10.322], [4.826, 3.978, 10.514], [3.79, 0.089, 5.692], [6.884, 1.626, 12.468], [8.681, 3.822, 6.359], [6.807, 9.943, 8.677], [9.819, 10.07, 9.91], [4.534, 8.866, 12.124], [4.597, 8.189, 6.138], [6.177, 4.528, 8.077], [0.676, 4.201, 8.703], [4.982, 2.378, 10.271], [8.748, 3.639, 7.979], [8.982, 10.395, 5.471], [8.679, 6.112, 12.464], [7.038, 6.057, 10.243], [1.889, 9.407, 7.039], [8.011, 6.479, 7.963], [9.692, 2.205, 9.892], [7.635, 0.802, 8.992], [2.142, 4.028, 9.377], [4.516, 2.015, 8.743], [5.602, 2.202, 13.421], [9.978, 0.842, 7.687], [9.97, 1.032, 6.071], [5.452, 10.163, 7.787], [8.366, 7.775, 5.648], [2.159, 2.626, 10.085], [2.732, 6.909, 7.344], [0.553, 8.938, 11.782], [0.962, 0.732, 5.464], [0.408, 1.292, 14.356], [4.095, 1.533, 11.402], [1.898, 0.91, 14.971], [9.45, 2.54, 5.712], [2.49, 1.681, 7.201], [6.609, 7.836, 12.468], [7.912, 9.303, 5.989], [6.095, 9.202, 11.691], [6.42, 9.246, 10.089], [9.066, 6.73, 6.703], [5.002, 7.422, 12.877], [4.341, 6.862, 6.999], [4.889, 5.607, 6.094], [4.046, 2.208, 12.89], [9.337, 5.275, 6.021], [9.739, 3.724, 9.242], [6.787, 10.476, 12.418], [0.046, 7.358, 7.033], [2.527, 5.164, 10.526], [9.264, 4.761, 10.36], [7.828, 9.237, 7.623], [9.534, 9.376, 23.05], [9.158, 5.924, 20.899], [1.474, 2.401, 20.58], [0.147, 0.626, 22.77], [6.866, 7.626, 24.141], [5.714, 2.376, 24.58], [4.275, 2.374, 23.06], [2.906, 9.368, 24.523], [6.037, 2.99, 17.916], [0.462, 5.876, 24.586], [3.219, 4.727, 16.386], [5.715, 5.879, 24.58], [4.026, 2.327, 20.947], [9.32, 2.33, 20.895], [6.867, 4.127, 24.146], [2.905, 5.871, 24.534], [6.743, 9.554, 20.758], [0.148, 4.124, 22.774], [9.532, 2.376, 23.053], [7.881, 1.948, 17.568], [2.869, 0.624, 22.575], [5.395, 4.124, 22.764], [2.906, 2.366, 24.539], [9.124, 0.606, 18.87], [9.533, 5.876, 23.049], [1.545, 5.735, 20.421], [0.463, 2.373, 24.59], [8.747, 3.443, 18.689], [1.506, 3.628, 18.37], [4.155, 0.888, 18.983], [8.298, 2.012, 13.106], [5.088, 5.939, 19.099], [0.044, 9.38, 19.263], [1.442, 9.366, 20.742], [9.433, 2.678, 14.88], [5.396, 7.622, 22.755], [4.278, 5.872, 23.06], [2.872, 7.612, 22.574], [8.154, 2.38, 24.518], [7.862, 7.568, 20.482], [0.666, 4.013, 15.722], [3.977, 9.43, 20.779], [1.615, 7.621, 24.159], [1.613, 4.121, 24.166], [8.123, 4.126, 22.561], [8.013, 7.867, 15.92], [2.428, 7.514, 20.285], [8.122, 0.63, 22.561], [6.863, 0.627, 24.144], [6.636, 2.513, 20.487], [2.624, 0.631, 20.449], [8.154, 9.377, 24.511], [0.08, 2.253, 18.994], [4.242, 3.984, 19.137], [5.375, 9.543, 19.273], [2.87, 4.114, 22.582], [0.464, 9.374, 24.587], [4.279, 9.372, 23.052], [6.12, 7.664, 19.496], [1.615, 0.622, 24.162], [6.599, 0.728, 18.823], [0.15, 7.627, 22.765], [8.172, 4.187, 20.48], [5.715, 9.376, 24.573], [8.155, 5.88, 24.513], [9.243, 9.314, 20.878], [8.125, 7.624, 22.558], [1.206, 0.532, 18.856], [4.038, 5.912, 20.894], [5.393, 0.626, 22.758], [7.902, 0.665, 20.503], [2.625, 4.111, 20.45], [1.054, 1.18, 11.647], [2.969, 1.358, 13.732], [1.116, 7.895, 18.669], [3.577, 3.789, 12.772], [6.076, 9.05, 17.33], [5.254, 2.351, 19.335], [7.214, 7.768, 17.327], [9.616, 8.882, 13.878], [1.978, 3.621, 16.631], [5.849, 4.592, 15.286], [7.596, 2.213, 15.686], [0.154, 6.571, 14.372], [8.572, 8.054, 18.614], [10.4, 3.944, 13.247], [1.916, 9.862, 15.301], [2.391, 1.962, 16.149], [2.66, 7.559, 16.099], [9.846, 2.056, 16.893], [3.75, 7.451, 18.707], [6.754, 5.483, 20.166], [9.667, 5.352, 13.757], [6.285, 6.235, 17.33]]}, "structure_after_r2SCAN": {"cell_angstrom": [10.5, 10.5, 30.0], "elements": "O O O O O Si Si O Si Si Si O Si Si O O O Si O Si Si O O Si Si Si O O O O O Si O O O O O O O O Si O O O Si O O O O O O O O Si O O O Si Si O Si Si Si O Si O Si O O O O O Hf O O O Hf O Hf O O O O O O O Hf O O O Hf Hf O O O O Hf O O O O O O Hf Hf O Hf O Hf O O Hf O O Hf Hf O O Hf O Hf O Hf O Hf O Hf O O Hf O Hf O O Hf O O O O O O O Hf Hf Ba O O O O V V Ba V Ba O O O O O O Ba O O O V O", "tags": "1010110000001111001011010011000100110011101000010101110010110100101101102112222212121122122122212121111111122221112221122112111222121212212112111111111111111111111111", "positions_angstrom": [[9.306, 7.477, 10.207], [6.463, 9.793, 5.41], [4.564, 7.151, 14.331], [7.145, 3.904, 5.791], [6.448, 2.082, 10.868], [9.245, 0.842, 9.101], [5.062, 9.721, 6.248], [4.737, 3.018, 6.334], [2.286, 0.317, 6.328], [1.471, 7.931, 7.597], [6.609, 5.971, 8.683], [3.157, 4.156, 8.064], [3.768, 4.795, 11.459], [8.569, 6.158, 10.787], [1.155, 8.195, 9.187], [4.477, 6.129, 11.967], [5.326, 6.929, 8.309], [5.747, 4.28, 6.526], [8.542, 4.706, 14.762], [3.699, 2.698, 7.524], [0.007, 8.579, 10.285], [4.8, 3.971, 10.523], [3.79, 0.089, 5.692], [6.836, 1.601, 12.393], [8.681, 3.822, 6.359], [6.807, 9.943, 8.677], [9.824, 10.065, 9.898], [4.476, 8.864, 12.024], [4.597, 8.189, 6.138], [6.177, 4.528, 8.077], [0.676, 4.201, 8.703], [4.947, 2.379, 10.256], [8.748, 3.639, 7.979], [8.982, 10.395, 5.471], [8.718, 6.24, 12.405], [7.024, 6.056, 10.244], [1.889, 9.407, 7.039], [8.011, 6.479, 7.963], [9.712, 2.2, 9.888], [7.638, 0.8, 8.995], [2.138, 4.035, 9.363], [4.516, 2.015, 8.743], [5.567, 2.177, 13.351], [9.978, 0.842, 7.687], [9.97, 1.032, 6.071], [5.452, 10.163, 7.787], [8.366, 7.775, 5.648], [2.191, 2.631, 10.053], [2.732, 6.909, 7.344], [0.525, 8.872, 11.754], [0.962, 0.732, 5.464], [0.35, 1.375, 14.119], [4.059, 1.509, 11.365], [1.763, 0.918, 14.829], [9.45, 2.54, 5.712], [2.49, 1.681, 7.201], [6.535, 7.828, 12.463], [7.912, 9.303, 5.989], [6.058, 9.184, 11.657], [6.435, 9.219, 10.073], [9.066, 6.73, 6.703], [4.923, 7.442, 12.826], [4.341, 6.862, 6.999], [4.889, 5.607, 6.094], [4.006, 2.173, 12.852], [9.337, 5.275, 6.021], [9.739, 3.72, 9.241], [6.738, 10.459, 12.39], [0.046, 7.358, 7.033], [2.492, 5.164, 10.524], [9.253, 4.765, 10.348], [7.828, 9.237, 7.623], [9.268, 9.326, 22.701], [8.901, 5.873, 20.552], [1.224, 2.351, 20.275], [-0.119, 0.576, 22.422], [6.599, 7.576, 23.792], [5.448, 2.326, 24.232], [4.009, 2.324, 22.712], [2.64, 9.318, 24.174], [5.79, 2.948, 17.579], [0.196, 5.827, 24.237], [3.108, 4.738, 16.207], [5.449, 5.83, 24.232], [3.781, 2.267, 20.599], [9.062, 2.277, 20.552], [6.6, 4.077, 23.797], [2.639, 5.821, 24.185], [6.48, 9.503, 20.416], [-0.119, 4.074, 22.425], [9.265, 2.326, 22.704], [7.645, 1.926, 17.246], [2.603, 0.575, 22.226], [5.128, 4.074, 22.416], [2.64, 2.317, 24.19], [8.888, 0.556, 18.532], [9.267, 5.826, 22.7], [1.306, 5.717, 20.099], [0.196, 2.324, 24.241], [8.499, 3.408, 18.356], [1.278, 3.633, 18.128], [3.911, 0.834, 18.64], [8.275, 2.015, 12.94], [4.848, 5.891, 18.745], [-0.181, 9.341, 18.934], [1.178, 9.325, 20.422], [9.341, 2.735, 14.645], [5.13, 7.572, 22.406], [4.011, 5.822, 22.711], [2.606, 7.562, 22.226], [7.887, 2.33, 24.169], [7.626, 7.522, 20.14], [0.571, 4.032, 15.518], [3.713, 9.371, 20.432], [1.348, 7.572, 23.811], [1.346, 4.071, 23.817], [7.856, 4.076, 22.212], [7.825, 7.834, 15.593], [2.204, 7.486, 19.95], [7.856, 0.58, 22.212], [6.597, 0.577, 23.795], [6.383, 2.449, 20.154], [2.379, 0.59, 20.11], [7.887, 9.327, 24.162], [-0.162, 2.206, 18.689], [4.009, 3.925, 18.824], [5.122, 9.471, 18.924], [2.604, 4.064, 22.233], [0.197, 9.324, 24.239], [4.013, 9.323, 22.703], [5.888, 7.598, 19.179], [1.348, 0.572, 23.813], [6.343, 0.682, 18.487], [-0.116, 7.577, 22.417], [7.911, 4.146, 20.14], [5.448, 9.326, 24.225], [7.888, 5.83, 24.164], [8.982, 9.259, 20.534], [7.858, 7.574, 22.21], [0.97, 0.5, 18.534], [3.79, 5.88, 20.537], [5.126, 0.576, 22.41], [7.646, 0.599, 20.156], [2.367, 4.079, 20.113], [1.162, 1.034, 11.504], [2.95, 1.292, 13.681], [0.897, 7.872, 18.327], [3.535, 3.757, 12.758], [5.866, 8.997, 17.002], [5.006, 2.292, 19.0], [7.011, 7.724, 16.993], [9.64, 8.998, 13.869], [1.865, 3.632, 16.439], [5.758, 4.6, 15.009], [7.436, 2.336, 15.398], [0.174, 6.65, 14.33], [8.345, 8.015, 18.272], [10.372, 4.052, 13.086], [1.641, 9.867, 15.139], [2.238, 1.947, 16.026], [2.419, 7.486, 15.838], [9.659, 2.016, 16.605], [3.542, 7.441, 18.374], [6.481, 5.397, 19.827], [9.68, 5.442, 13.682], [6.11, 6.183, 17.028]]}, "run_times": ["melt and quench of 2 cells with the learned potential PET-MAD, 64 runs (166 atoms): 2,913 to 5,235 s each on 4 vCPUs (AMD EPYC, Intel Xeon).", "r²SCAN relaxation, 128 runs (166 atoms): 122 to 1,188 s each on 16 vCPUs (AMD EPYC, Intel Xeon).", "HSE06 single point, 4 runs (166 atoms): 581 to 1,053 s each on 16 vCPUs (AMD EPYC)."]}